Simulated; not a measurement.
{"formula": "BaPtSn3", "space_group": "I4mm", "property": "plasma frequency and Fermi velocity", "method": {"name": "r²SCAN", "program": "The DFT code and BoltzTraP2 26.3.1", "known_error": "In our tests on 28 metals, its plasma frequencies missed the measured ones by 13% in the median and were mostly too high, most of all in the magnets Fe and FeSn, at 1.7 and 2.6 times the measured."}, "notes": ["BoltzTraP2 interpolated the bands from 380 irreducible k-points. The sums over the Fermi surface are at 300 K, without spin–orbit coupling. The plasma frequency is Drude's, unscreened. All electrons are taken to have one mean free path λ, which isn't calculated. Correlations that make electrons heavier are left out."], "structure": {"cell": {"a": 4.929, "c": 11.177}, "sites": [["Ba", "2a", 0, 0, 0], ["Pt", "2a", 0, 0, 0.3472], ["Sn", "2a", 0, 0, 0.584], ["Sn", "4b", 0, 0.5, 0.2484]], "relaxed_in": "r²SCAN", "starting_structure": "a calculated one from the Materials Project"}, "values": {"plasma_frequency_eV": 4.11, "rms_fermi_velocity_1e5_m_per_s": 7.23, "resistivity_times_mean_free_path_1e-16_ohm_m2": 22.5, "lowest_plasma_frequency_eV": 3.71, "highest_plasma_frequency_eV": 4.29, "resistivity_times_mean_free_path_along_best_axis_1e-16_ohm_m2": 21.3, "resistivity_times_mean_free_path_along_worst_axis_1e-16_ohm_m2": 25.6}, "ground_state": {"method": "r²SCAN", "program": "dft", "energy_above_hull_meV_per_atom": 0, "magnetic_order": "none"}, "notes_on_the_results": {"notes": ["The plasma frequency is 4.29 eV in the ab plane and 3.71 along c, with a root mean square of 4.11.", "The resistivity times λ is 21.3 × 10⁻¹⁶ Ω m² in the ab plane and 25.6 along c, with a harmonic mean of 22.5."]}, "run_times": {"this_property": ["r²SCAN single point with band energies, 2 runs (5 atoms, 400 k-points): 15 s (bands at 66 k-points) and 23 s (bands at 153 k-points) on 4 vCPUs (AMD EPYC).", "r²SCAN single point with band energies, 3 runs (5 atoms, 400 k-points): from 9 s to 13 s (both of those: bands at 320 k-points) on 16 vCPUs (AMD EPYC), summing to 34 s.", "BoltzTraP2, band interpolation and Boltzmann transport, 3 runs (5 atoms, 3 bands): from 7 s (66 irreducible k-points) to 7 s (380 irreducible k-points) on 4 vCPUs (AMD EPYC), summing to 21 s.", "Together these used 13 vCPU-minutes."]}}